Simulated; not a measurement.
{"formula": "KBaInAs2", "space_group": "C2/m", "property": "relaxed structure and formation energy", "method": {"name": "r²SCAN+rVV10", "program": "our DFT code"}, "notes": ["The hull is built from a list of measured and predicted phases of these elements, in the same method. Most of those were relaxed by a learned potential and then loosely by DFT, which in a few left the potential's cell as it was.", "A label such as As1 counts that element's sites, in the structure's order.", "The formation energy is relative to bcc K, bcc Ba, fcc In and grey As.", "Our list of phases has no other structure of this formula, so none was compared."], "caution": "Some of these results are doubtful; see the notes after them.", "structure": {"cell": {"a": 17.326, "b": 4.551, "c": 9.447, "beta": 115.91}, "sites": [["K", "4i", 0.0806, 0, 0.4222], ["Ba", "4i", 0.2346, 0, 0.1879], ["In", "4i", 0.439, 0, 0.1028], ["As", "4i", 0.1245, 0, 0.8106], ["As", "4i", 0.3904, 0, 0.7882]], "relaxed_in": "r²SCAN+rVV10", "before_relaxation": {"source": "a calculated one from the Alexandria database", "space_group": "C2/m", "cell": {"a": 17.311, "b": 4.631, "c": 11.298, "beta": 127.54}, "sites": [["K", "4i", 0.1298, 0, 0.4102], ["Ba", "4i", 0.2631, 0, 0.1807], ["In", "4i", 0.4505, 0, 0.0929], ["As", "4i", 0.1019, 0, 0.8251], ["As", "4i", 0.3574, 0, 0.7872]]}}, "values": {"formation_energy_eV_per_atom": -0.839, "energy_above_hull_meV_per_atom": 52, "cohesive_energy_eV_per_atom": 3.22, "band_gap_eV": 0.4, "gap_is_direct": false, "least_direct_gap_eV": 0.43, "density_g_per_cm3": 4.37, "volume_Å3_per_atom": 33.5, "magnetic_order": "none", "dimensions_of_bonding": 3, "is_polar": false, "nearest_neighbours_Å": {"In–As": 2.67, "K–As": 3.2, "Ba–As": 3.22}, "neighbours": {"K": "4 As (2 at 3.20, 1 at 3.26 and 1 at 3.41 Å) [KAs₄, with angles of 90, 91, 113 and 130°]", "Ba": "5 As (2 at 3.22, 1 at 3.23 and 2 at 3.33 Å) [BaAs₅ square pyramid]", "In": "4 As (1 at 2.67, 1 at 2.71 and 2 at 2.80 Å) [InAs₄ tetrahedron, angles 101 to 113°]", "As1": "2 In at 2.80 Å (109° apart), 3 Ba (1 at 3.23 and 2 at 3.33 Å) and 2 K at 3.26 and 3.41 Å", "As2": "2 In at 2.67 and 2.71 Å (79° apart), 2 K at 3.20 Å and 2 Ba at 3.22 Å"}, "shortest_distances_of_other_pairs_Å": {"In–In": 3.44, "K–K": 3.68, "K–In": 3.72, "Ba–In": 3.81}, "lowest_mixture_of_other_formulas": [{"formula": "K3In2As3", "space_group": "Cmce", "share_of_atoms": 0.533, "formation_energy_eV_per_atom": -0.592, "structure_is_from": "the Materials Project"}, {"formula": "Ba3InAs3", "space_group": "Pnma", "share_of_atoms": 0.467, "formation_energy_eV_per_atom": -1.234, "structure_is_from": "the Materials Project"}], "energy_above_that_mixture_meV_per_atom": 52}, "repeats": [{"of": "relaxation and ground state", "report": ["VASP relaxed KBaInAs₂ again in r²SCAN+rVV10, from our DFT code's structure but with its own starting spins, with VASP's own PAW files and energies of the elements. Our DFT code's values are in brackets.", "It has space group C2/m, with a = 17.324 Å (17.326 Å), b = 4.555 Å (4.551 Å), c = 9.433 Å (9.447 Å), β = 115.93° (115.91°), and no atom shifted by more than 0.009 Å within the cell.", "Formation energy: −0.838 eV per atom (−0.839).", "Volume: 33.47 Å³ per atom (33.50).", "Gap: 0.40 eV (0.40)."], "run_times": {"this_calculation": ["The learned potential PET-OMat, finite-difference Hessian to precondition DFT's relaxation (10 atoms): 9 s on 4 vCPUs (Intel Xeon)."]}}], "notes_on_the_results": {"notes": ["DFT reaches this structure both by itself and after a learned potential has taken the relaxation's first steps. No distortion of lower symmetry was looked for, except any that an order of spins or orbitals brings, so the crystal may be unstable against one.", "With a gap as narrow as this crystal's, r²SCAN+rVV10 can put the wrong valley lowest, as it does in Ge.", "The crystal's relaxation moved far from the starting structure.", "Through its 5 As, Ba shares edges with 4 Ba and 3 In, and corners with 4 In. Through its 4 As, In shares edges with 3 Ba and 1 In, and corners with 4 Ba and 2 In (In–As–In 109°). That count leaves out K.", "No moments survive from a start with parallel spins.", "The band gap is indirect, from the zone-boundary point k = (0, 0, 0.5) to Γ. The least direct gap lies at Γ. Here k is in the reciprocal axes of the conventional cell.", "In r²SCAN+rVV10, a gap as narrow as this crystal's is often half the real one, or less."], "on_the_method": {"known_error": "On compounds with a large volume per atom in our tests, it missed measured formation enthalpies by 0.06 eV per atom and volumes by 1.7% on average. Its competing phases and elements may have used any of our builds. Put on one zero, their energies agreed within 0.13 meV per atom in nine of ten, but about one magnetic run in fifty ended in another state."}}, "run_times": {"relaxation_and_ground_state": ["The learned potential PET-MAD, first guess at the structure, which DFT may not use (10 atoms): 12 s on 4 vCPUs (Intel Xeon).", "Our DFT code, r²SCAN+rVV10 single point, 2 runs (10 atoms, spin-polarised): 19 s (24 k-points) and 23 s (36 k-points) on 4 vCPUs (Intel Xeon).", "Our DFT code, r²SCAN+rVV10 single point (10 atoms, 120 k-points): 8 s on 16 vCPUs (Intel Xeon).", "Our DFT code, r²SCAN+rVV10 relaxation, 3 runs (10 atoms): from 5 s (60 k-points, 6 steps) to 17 s (24 k-points, 9 steps) on 16 vCPUs, summing to 27 s.", "Our DFT code, r²SCAN+rVV10 single point with band energies (10 atoms, 80 k-points, bands at 113 k-points): 20 s on 16 vCPUs (Intel Xeon).", "Our DFT code, r²SCAN+rVV10 single point with band energies (10 atoms, 80 k-points, bands at 11 k-points): 28 s on 4 vCPUs (Intel Xeon).", "Together these used 20 vCPU-minutes."]}}